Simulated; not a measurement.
{"series": "Planar faults in L1₂ Ni3Al", "what_changes": "the fault or slip", "about": "These values are gathered from the members' own records, and the series may have further members that aren't given here. A pair of members is compared in the methods that have both. The methods disagree on it if two put it in opposite orders, each by more than any stated margin, and it's otherwise too close to tell if one is within that margin. Signs are counted likewise. A percentage is null where the mean size is within the margin. Agreement between methods doesn't show that they're right.", "quantities": [{"quantity": "the fault's energy, in mJ/m²", "methods_and_checks": [{"for": ["antiphase boundary on (0 0 1), with a shift of 1/2[1 1 0]", "antiphase boundary on (1 1 1), with a shift of 1/2[1 -1 0]", "complex stacking fault on (1 1 1), with a shift of 1/6[1 1 -2]", "superlattice extrinsic stacking fault on (1 1 1), with a shift of 1/3[-1 -1 2] on each of two neighbouring planes", "superlattice intrinsic stacking fault on (1 1 1), with a shift of 1/3[-1 -1 2]"], "about": "This method missed its check against measurements. On 15 faults in eight ordered metals the median error was 41% (57 mJ/m²), 13 were too high, seven of them twofold or more, and only 52 of 75 pairs were in the right order."}, {"for": ["coherent twin boundary on (1 1 1)"], "about": "Boundaries of this sort haven't been checked against measurements."}], "members": [{"member": "antiphase boundary on (0 0 1), with a shift of 1/2[1 1 0]"}, {"member": "antiphase boundary on (1 1 1), with a shift of 1/2[1 -1 0]"}, {"member": "coherent twin boundary on (1 1 1)"}, {"member": "complex stacking fault on (1 1 1), with a shift of 1/6[1 1 -2]"}, {"member": "superlattice extrinsic stacking fault on (1 1 1), with a shift of 1/3[-1 -1 2] on each of two neighbouring planes"}, {"member": "superlattice intrinsic stacking fault on (1 1 1), with a shift of 1/3[-1 -1 2]"}]}]}